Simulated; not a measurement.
{"formula": "LaBiO3", "space_group": "C2/c", "property": "relaxed structure and formation energy", "method": {"name": "r²SCAN", "program": "dft", "known_error": "On oxides and halides in our tests, it missed measured formation enthalpies by 0.07 eV per atom and volumes by 1% on average. Its competing phases and elements may have used any of our builds. Put on one zero, their energies agreed within 0.13 meV per atom in nine of ten, but about one magnetic run in fifty ended in another state."}, "notes": ["The values with spin–orbit coupling rest on a further run, with no atom moved. All the others leave it out. In our tests on four compounds of Pb, formation energies lay 0.12 eV per atom below measured enthalpies on average without the coupling, and 0.03 below with it.", "The hull is built from a list of measured and predicted phases of these elements, in the same method. Most of those were relaxed by a learned potential and then loosely by DFT, which in a few left the potential's cell as it was.", "Without spin–orbit coupling, which lowers free atoms of Tl, Pb, Bi and Po, the cohesive energy is too high.", "A label such as La1 counts that element's sites, in the structure's order.", "The formation energy is relative to double hcp La, rhombohedral Bi and O₂ molecules.", "With spin–orbit coupling a gap in r²SCAN is usually too narrow, so it needn't be nearer the real one than the gap without."], "structure": {"cell": {"a": 10.964, "b": 6.591, "c": 11.242, "beta": 108.61}, "sites": [["La", "4c", 0.25, 0.25, 0], ["La", "4e", 0, 0.2439, 0.25], ["Bi", "8f", 0.1347, 0.3526, 0.6375], ["O", "8f", 0.074, 0.3449, 0.0788], ["O", "8f", 0.1491, 0.4564, 0.8185], ["O", "8f", 0.1819, 0.0482, 0.3651]], "relaxed_in": "r²SCAN", "before_relaxation": {"source": "a calculated one from the Alexandria database", "space_group": "Cc", "cell": {"a": 10.986, "b": 6.628, "c": 11.257, "beta": 109.54}, "sites": [["La", "4a", 0, 0.2322, 0], ["La", "4a", 0.2463, 0.2423, 0.7513], ["Bi", "4a", 0.1071, 0.3533, 0.3686], ["Bi", "4a", 0.373, 0.355, 0.1411], ["O", "4a", 0.0591, 0.0733, 0.6226], ["O", "4a", 0.1223, 0.4258, 0.1865], ["O", "4a", 0.1748, 0.336, 0.9225], ["O", "4a", 0.3165, 0.3372, 0.5724], ["O", "4a", 0.4184, 0.4938, 0.3235], ["O", "4a", 0.4194, 0.0159, 0.8523]]}}, "values": {"formation_energy_eV_per_atom": -2.448, "energy_above_hull_meV_per_atom": 89, "cohesive_energy_eV_per_atom": 5.4, "band_gap_eV": 3.56, "gap_is_direct": true, "least_direct_gap_eV": 3.56, "density_g_per_cm3": 6.83, "volume_Å3_per_atom": 19.25, "magnetic_order": "none", "formation_energy_with_spin_orbit_eV_per_atom": -2.374, "band_gap_with_spin_orbit_eV": 3.44, "least_direct_gap_with_spin_orbit_eV": 3.44, "dimensions_of_bonding": 3, "is_polar": false, "nearest_neighbours_Å": {"Bi–O": 2.1, "La–O": 2.38}, "neighbours": {"La1": "6 O (2 at 2.41 and 4 at 2.45 Å) [LaO₆ octahedron, angles 72 to 108°]", "La2": "6 O (2 at 2.38, 2 at 2.41 and 2 at 2.52 Å) [LaO₆ octahedron, angles 71 to 114°]", "Bi": "4 O (3 at 2.10 to 2.14 and 1 at 2.76 Å) [BiO₃ trigonal pyramid]", "O1": "2 Bi at 2.14 and 2.76 Å and 2 La at 2.41 and 2.45 Å", "O2": "1 Bi at 2.10 Å and 2 La at 2.41 and 2.52 Å", "O3": "1 Bi at 2.12 Å and 2 La at 2.38 and 2.45 Å"}, "shortest_distances_of_other_pairs_Å": {"La–Bi": 3.47}, "lowest_mixture_of_other_formulas": [{"formula": "La3Bi5O12", "space_group": "I-43m", "share_of_atoms": 0.8, "formation_energy_eV_per_atom": -2.251, "structure_is_by_analogy": true}, {"formula": "La2O3", "space_group": "P-3m1", "share_of_atoms": 0.2, "formation_energy_eV_per_atom": -3.683, "structure_is_from": "the Materials Project"}], "energy_above_that_mixture_meV_per_atom": 89}, "notes_on_the_results": {"notes": ["DFT reaches this structure both by itself and after a learned potential has taken the relaxation's first steps. No distortion of lower symmetry was looked for, except any that an order of spins or orbitals brings, so the crystal may be unstable against one.", "The crystal's relaxation began in space group Cc with 20 atoms in the primitive cell, and ended within 0.03 Å of the higher symmetry of space group C2/c.", "Through its 6 O, each La shares edges with 2 Bi, and corners with 6 La (La–O–La 136 to 144°) and 4 Bi. Through its 4 O, Bi shares edges with 2 La and 1 Bi, and corners with 4 La.", "Another structure of this formula, one built by analogy with a form of LaAsO₃, in space group P2_1/m, lies 10 meV per atom below the crystal. That structure has a formation energy of −2.459 eV per atom and 17.2 Å³ per atom, and is listed with 10 atoms in its primitive cell. On its own mesh of k-points, that structure's gap is 3.3 eV in r²SCAN.", "No moments survive from a start with parallel spins.", "The band gap is direct, at the zone-boundary point k = (0.5, 0.5, −0.5). Here k is in the reciprocal axes of the conventional cell.", "Without spin–orbit coupling, a wide gap in r²SCAN of an oxide of Bi is typically within about 10% of the measured edge of absorption."]}, "run_times": {"relaxation_and_ground_state": ["The learned potential PET-MAD, first guess at the structure, which DFT may not use (20 atoms): 25 s on 4 vCPUs (AMD EPYC).", "r²SCAN single point, 3 runs (20 atoms): from 16 s (18 k-points) to 46 s (30 k-points, spin-polarised) on 4 vCPUs (AMD EPYC), summing to 1.8 min.", "r²SCAN relaxation, 4 runs (20 atoms): from 16 s (18 k-points, 6 steps) to 28 s (30 k-points, 7 steps) on 16 vCPUs (AMD EPYC), summing to 82 s.", "r²SCAN single point with band energies, 2 runs (20 atoms, 30 k-points): 17 s (bands at 27 k-points) and 35 s (bands at 79 k-points) on 16 vCPUs (AMD EPYC).", "r²SCAN+SOC single point with band energies, 2 runs (20 atoms, 18 k-points): 29 s (bands at 9 k-points) and 29 s (with a search for the band edges over many further k-points) on 16 vCPUs (AMD EPYC).", "Together these used 60 vCPU-minutes."]}}